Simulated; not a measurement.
{"formula": "CoPSe", "space_group": "P2_1/c", "property": "Seebeck coefficient against doping and temperature", "of": {"carriers": "electrons"}, "method": {"name": "Boltzmann equation at a constant relaxation time, on r²SCAN's bands with spin–orbit coupling", "program": "The DFT code and BoltzTraP2 26.3.1", "known_error": "In our tests on 18 doped crystals with gaps under 1 eV in r²SCAN, it missed 76 measured coefficients by 24 μV/K in the median, and nine in ten by under 100."}, "notes": ["BoltzTraP2 interpolated the bands from 466 k-points that symmetry leaves distinct, and misses further points near the edges by about 2 meV.", "The undoped values hang on the gap, and the coefficient above all on the assumption that electrons and holes have the same relaxation time.", "Each mass is that of one parabolic band with as many electrons and the same conductivity or Seebeck coefficient. Those are of the electrons alone, and count the undoped crystal's own among them.", "The values without an axis are for grains of all orientations side by side. In so low a symmetry the axes are the conductivity's principal ones, which are found anew at each doping and temperature.", "While one sign of carrier conducts, the coefficient depends on how the relaxation time changes with energy, and not on its length. The second set of values has scattering in proportion to the density of states, which in doped crystals missed measurements by more, nearly always falling short, and sometimes had the wrong sign.", "Doping only moves the Fermi level in the static crystal's bands, which is crude at 10²¹ per cm³. Phonon drag and polarons are left out, and whether the crystal can be so doped or so heated isn't calculated."], "caution": "Some of these results are doubtful; see the notes after them.", "values": {"net_doping_per_cm3": [1e+18, 1e+19, 1e+20, 1e+21], "seebeck_coefficient_microvolt_per_K": {"300 K": [-513, -381, -196, -64], "600 K": [114, -127, -281, -131], "900 K": [90, 53, -226, -180]}, "seebeck_coefficient_with_scattering_by_density_of_states_microvolt_per_K": {"300 K": [-284, -321, -149, -19], "600 K": [266, 184, -188, -54], "900 K": [197, 196, 48, -86]}, "seebeck_coefficient_by_axis_microvolt_per_K": {"best conducting": {"300 K": [-503, -374, -192, -68], "600 K": [118, -120, -282, -134], "900 K": [89, 52, -225, -179]}, "second": {"300 K": [-556, -390, -198, -61], "600 K": [201, -15, -282, -126], "900 K": [158, 131, -278, -178]}, "third": {"300 K": [-474, -384, -200, -61], "600 K": [-43, -264, -277, -131], "900 K": [-22, -68, -168, -183]}}, "conductivity_over_relaxation_time_1e18_per_ohm_m_s": {"300 K": [0.026, 0.24, 2.4, 23], "600 K": [0.5, 0.47, 2.4, 22], "900 K": [2.2, 2.1, 2.8, 20]}, "conductivity_over_relaxation_time_by_axis_1e18_per_ohm_m_s": {"best conducting": {"300 K": [0.035, 0.33, 3.2, 31], "600 K": [0.67, 0.64, 3.1, 29], "900 K": [3.0, 2.8, 3.7, 27]}, "second": {"300 K": [0.024, 0.23, 2.4, 22], "600 K": [0.51, 0.42, 2.3, 21], "900 K": [2.3, 2.2, 2.5, 19]}, "third": {"300 K": [0.018, 0.17, 1.7, 17], "600 K": [0.3, 0.37, 1.7, 16], "900 K": [1.4, 1.4, 2.2, 14]}}, "undoped_seebeck_coefficient_microvolt_per_K": {"300 K": 269, "600 K": 140, "900 K": 94}, "undoped_seebeck_coefficient_with_scattering_by_density_of_states_microvolt_per_K": {"300 K": 475, "600 K": 268, "900 K": 197}, "undoped_seebeck_coefficient_by_axis_microvolt_per_K": {"best conducting": {"300 K": 279, "600 K": 144, "900 K": 93}, "second": {"300 K": 386, "600 K": 219, "900 K": 161}, "third": {"300 K": 27, "600 K": -10, "900 K": -16}}, "undoped_conductivity_over_relaxation_time_1e18_per_ohm_m_s": {"300 K": 0.012, "600 K": 0.51, "900 K": 2.3}, "undoped_conductivity_over_relaxation_time_by_axis_1e18_per_ohm_m_s": {"best conducting": {"300 K": 0.017, "600 K": 0.7, "900 K": 3.0}, "second": {"300 K": 0.013, "600 K": 0.54, "900 K": 2.4}, "third": {"300 K": 0.007, "600 K": 0.3, "900 K": 1.4}}, "undoped_carriers_of_each_sign_per_cm3": {"300 K": 1.3e+17, "600 K": 5.8e+18, "900 K": 2.8e+19}, "fermi_level_above_the_conduction_band_bottom_eV": {"300 K": [-0.11, -0.05, 0.02, 0.18], "600 K": [-0.18, -0.14, -0.03, 0.15], "900 K": [-0.21, -0.19, -0.1, 0.11]}, "conductivity_mass_in_electron_masses": {"300 K": [1.2, 1.2, 1.2, 1.2], "600 K": [1.2, 1.2, 1.2, 1.3], "900 K": [1.3, 1.3, 1.3, 1.4]}, "seebeck_mass_in_electron_masses": {"300 K": [1.9, 1.9, 2.0, 2.2], "600 K": [2.1, 2.1, 2.2, 2.5], "900 K": [2.4, 2.4, 2.4, 2.7]}, "highest_power_factor_over_relaxation_time_1e10_W_per_m_K2_s": {"300 K": 10, "600 K": 38, "900 K": 65}, "doping_at_that_power_factor_per_cm3": {"300 K": 2e+20, "600 K": 1e+21, "900 K": 1e+21}, "seebeck_coefficient_at_that_power_factor_microvolt_per_K": {"300 K": -133, "600 K": -131, "900 K": -180}, "gap_of_these_bands_eV": 0.28}, "structure": {"cell": {"a": 5.786, "b": 5.572, "c": 5.731, "beta": 104.89}, "sites": [["Co", "4e", 0.2349, 0.0142, 0.2462], ["P", "4e", 0.1357, 0.1251, 0.8602], ["Se", "4e", 0.3453, 0.6244, 0.1564]], "relaxed_in": "r²SCAN", "starting_structure": "a calculated one from the Alexandria database"}, "ground_state": {"method": "r²SCAN", "program": "dft", "energy_above_hull_meV_per_atom": 0, "magnetic_order": "none"}, "notes_on_the_results": {"notes": ["The undoped crystal's own electrons and holes change the coefficient by 10 μV/K or more up to 10¹⁸ per cm³ at 300 K, up to 10¹⁹ at 600 K and up to 10²⁰ at 900 K, and the second set's often at heavier doping and lower temperature too. Those values, of which some even have their sign reversed, hang on the gap, and on giving electrons and holes the same relaxation time. r²SCAN usually makes a gap too narrow. HSE06 gives these bands a gap of 0.92 eV.", "The bands have a gap of 0.28 eV, against a gap of 0.30 eV without spin–orbit coupling.", "Within 0.3 eV of their bottom, the conduction bands have minima at the zone-boundary point k = (0.5, 0.5, −0.5) (one valley), at the zone-boundary point k = (0.5, 0.5, −0.5) (one valley, 0.03 eV higher) and at a point near k = (0.24, 0, 0.13) (2 valleys, 0.26 eV higher). Here k is in the reciprocal axes of the conventional cell. Valleys with a barrier of under 15 meV between them count as one.", "The highest power factor is sought among the dopings of 10¹⁷ to 10²¹ per cm³ that give the coefficient the carriers' own sign, and leave the Fermi level within 0.5 eV of the gap. At 600 and 900 K it is still rising at one of those limits.", "The remaining notes are on the crystal's structure and ground state.", "In r²SCAN, a gap as narrow as this crystal's is often half the real one, or less."]}, "run_times": {"this_property": ["r²SCAN+SOC single point with band energies, 4 runs (12 atoms, 96 k-points): from 18 s (bands at 78 k-points) to 54 s (bands at 132 k-points) on 16 vCPUs, summing to 2.4 min.", "BoltzTraP2, band interpolation and Boltzmann transport (12 atoms, 10 bands, 466 irreducible k-points): 7 s on 4 vCPUs (AMD EPYC).", "BoltzTraP2, band interpolation and search for valleys (12 atoms, 10 bands, 466 irreducible k-points): 4 s on 4 vCPUs (Intel Xeon).", "Together these used 40 vCPU-minutes."]}}